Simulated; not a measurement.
{"material": "amorphous SiO₂/largely crystalline HfO₂ with an oxide layer of 50% Ac and 50% P", "family": "dipole layers between amorphous silica and largely crystalline hafnia", "design": {"dopant": "P", "codopant": "Ac", "share": 50}, "added_cations_1e14_per_cm2": {"Ac": 3.63, "P": 3.63}, "method": "Learned potentials made this structure. NEP89 quenched the two films, and PET-MAD relaxed them, and then, with every mass set to 25 u, melted the middle of the stack at 5000 K, held it at 3200 K for 4.5 ps, cooled it to 1400 K in 9 ps and then to 100 K, and relaxed it. r²SCAN at 500 eV (PAW, Γ point, dipole correction) then relaxed it for up to 12 steps, towards 0.12 eV/Å. Atoms tagged 0 stayed where the potentials put them, and those tagged 2 moved as one body. The undoped stacks' and crystalline oxides' values were calculated beforehand in the DFT code, with the same PAW files. A threshold shift is the vacuum step of a blank, which is the same stack with a layer of HfO₂, less this stack's. In trials with P alone, no chain of bonds joined the silica to the hafnia in 3 of 16 cells. The shift of such a cell is that of two separate faces with the oxide between them, and not of a bonded gate stack.", "check_against_measurements": "This method missed its check: for six elements, differences between mean shifts were 0.32 V off, where 0.25 was allowed and predicting no change gives 0.44. That supports a large change's direction, and not its size. The other quantities are unchecked. No measured shift was compared for Ac. No measured shift was compared for P.", "limits": "There is no silicon channel, gate metal or fixed charge, and the layer was put at the interface by hand. The potentials have no explicit long-range electrostatics. PET-MAD's energies favour large dipoles more than r²SCAN's do, so it probably exaggerates differences between layers. The slab's free faces can set its gap. The melt's height is fixed by an assumed volume for each oxide, which the added thickness mostly repeats.", "note": "This is one small glass. Its step scatters from glass to glass by 0.6 to 1.2 V, depending on the layer, so only the mean of many is a prediction. A state's shares are as the DFT code divides it among the atoms, and another division would give other shares.", "zero_of_the_shifts": "The blank only adds HfO₂ to HfO₂, which should shift nothing, yet its vacuum step lies 0.26 ± 0.05 V from that of the stack with no layer, for an unknown cause. So the zero of these shifts is unsure by about that much, and those from the blank were mostly more negative than the measured ones.", "threshold_shift_of_all_cells_V": {"mean": -0.328, "standard_error": 0.091, "cells": 127, "mean_from_the_stack_with_no_layer": -0.067}, "r2SCAN": {"vacuum_step_hafnia_less_silica_eV": -1.32, "slab_gap_eV": 4.137, "highest_filled_state_shares": {"O": 0.94, "Si": 0.04, "Hf": 0.0, "P": 0.0, "Ac": 0.02}, "lowest_empty_state_shares": {"O": 0.41, "Si": 0.0, "Hf": 0.57, "P": 0.0, "Ac": 0.01}, "threshold_shift_V": 0.09, "largest_force_left_eV_per_angstrom": 0.115, "dopants": {"Ac": {"effective_coordination_number": 5.49, "oxygen_bond_angstrom": 2.538, "share_of_its_oxygens_on_Si": 0.26, "share_of_its_oxygens_on_Hf": 0.48}, "P": {"effective_coordination_number": 3.94, "oxygen_bond_angstrom": 1.535, "share_of_its_oxygens_on_Si": 0.12, "share_of_its_oxygens_on_Hf": 0.5}}, "Si_O_Si_bridges": 44, "oxygens_on_one_Si": 8, "O_O_bonds": 0}, "structure_from_the_learned_potentials": {"cell_angstrom": [10.5, 10.5, 30.0], "elements": "O Si O O Si Si O O O O O Si O Si O Si O O Si O O O O Si Si O Si O Si O Si O O O Si Si O O Si O O O Si O Si O Si Si Si O O O Si Si O O O Si O O O O O O O Si O O O O O O O O O Hf Hf O O O O O O O O Hf O O O O O O O Hf O O O O O O Hf Hf O O O O Hf O Hf Hf O O O Hf Hf O O O O Hf O O O Hf O Hf O O O Hf Hf Hf O Hf O Hf O Hf Hf Hf Hf O O Hf O O P Ac P O O O P O P Ac O O Ac Ac O O O O O O O O", "tags": "100000110010011000101101101111001010101110010001001100001110001000001010212211122222122112221212211112211111122111121221112122222222221111221111111111111111111111111111", "positions_angstrom": [[8.376, 9.447, 9.563], [5.124, 1.172, 6.145], [5.323, 3.706, 8.483], [8.865, 1.651, 5.848], [7.66, 2.62, 6.367], [10.136, 1.412, 6.818], [5.522, 4.032, 15.399], [4.084, 0.382, 10.188], [8.237, 4.099, 6.115], [4.528, 6.225, 8.489], [0.376, 7.104, 14.87], [8.641, 9.618, 7.975], [7.549, 8.554, 5.124], [5.387, 0.666, 11.06], [4.99, 4.916, 11.648], [0.167, 6.698, 8.509], [8.772, 8.165, 7.273], [3.753, 8.69, 8.95], [2.964, 10.056, 9.346], [9.89, 0.076, 7.697], [9.996, 5.995, 12.291], [3.059, 3.494, 12.581], [0.75, 8.021, 7.713], [8.665, 6.959, 12.705], [1.202, 0.834, 11.281], [2.434, 0.303, 8.009], [7.243, 8.752, 10.498], [7.956, 7.656, 11.432], [3.44, 4.628, 11.418], [3.23, 4.272, 9.833], [5.025, 7.752, 8.534], [9.002, 6.321, 5.305], [6.178, 1.849, 10.232], [10.246, 2.674, 7.847], [4.763, 2.715, 15.94], [6.013, 2.256, 8.68], [10.285, 0.7, 12.13], [3.163, 4.462, 7.086], [10.183, 2.964, 9.561], [0.229, 4.416, 10.139], [4.962, 1.467, 12.405], [3.552, 1.296, 5.765], [1.809, 5.321, 6.784], [6.373, 9.905, 11.28], [9.44, 5.14, 6.333], [1.423, 5.681, 8.337], [2.34, 0.419, 6.399], [0.538, 5.708, 11.024], [8.935, 7.883, 5.665], [7.305, 10.165, 7.251], [1.721, 10.026, 10.429], [5.872, 1.767, 16.732], [4.047, 4.688, 8.478], [1.264, 8.144, 6.164], [5.156, 1.198, 7.783], [0.493, 4.634, 6.063], [6.204, 7.918, 9.601], [3.55, 2.009, 13.068], [8.735, 2.944, 10.238], [9.471, 5.82, 7.811], [0.996, 1.225, 5.994], [10.416, 8.448, 5.26], [7.69, 5.893, 13.412], [2.024, 6.709, 5.917], [6.22, 2.295, 5.655], [6.49, 9.203, 6.202], [7.465, 2.416, 7.971], [5.609, 8.139, 7.058], [0.116, 6.993, 10.088], [2.268, 9.375, 5.877], [0.844, 1.951, 10.17], [5.518, 10.246, 5.468], [4.36, 4.957, 24.826], [5.452, 1.319, 21.281], [6.845, 10.206, 23.059], [8.32, 3.206, 24.446], [9.659, 6.77, 20.791], [5.594, 8.656, 21.142], [10.172, 9.517, 15.516], [1.595, 3.203, 23.06], [4.363, 8.455, 24.823], [6.842, 3.207, 23.063], [9.567, 3.215, 22.858], [4.363, 1.456, 24.823], [0.277, 7.963, 17.467], [5.73, 4.957, 23.353], [4.32, 10.208, 22.866], [2.958, 3.947, 19.746], [0.4, 3.239, 19.024], [1.595, 6.703, 23.062], [1.92, 1.451, 24.873], [9.615, 1.458, 24.812], [3.37, 1.385, 19.733], [0.482, 4.954, 23.345], [0.814, 2.781, 16.491], [7.174, 8.458, 24.874], [1.92, 4.951, 24.875], [5.848, 3.085, 19.264], [3.048, 8.626, 17.382], [1.607, 0.544, 17.627], [1.488, 9.226, 18.676], [0.485, 8.452, 23.343], [4.316, 6.708, 22.868], [0.457, 5.094, 21.248], [7.802, 3.974, 18.011], [10.277, 10.108, 19.178], [2.248, 2.498, 18.343], [0.45, 8.131, 21.237], [0.001, 0.872, 16.369], [0.485, 1.452, 23.342], [7.176, 1.455, 24.873], [8.408, 2.037, 20.099], [8.968, 1.796, 17.227], [9.133, 0.085, 20.607], [4.448, 2.996, 20.681], [1.92, 8.454, 24.874], [9.21, 4.588, 15.621], [6.844, 6.706, 23.064], [1.598, 10.204, 23.057], [9.762, 3.86, 17.374], [10.167, 1.425, 14.489], [8.425, 4.876, 20.835], [9.613, 4.959, 24.819], [9.883, 3.273, 20.768], [9.615, 8.455, 24.814], [8.321, 6.704, 24.447], [4.315, 3.212, 22.868], [9.568, 6.707, 22.858], [7.173, 4.956, 24.876], [3.066, 3.202, 24.452], [8.321, 10.205, 24.444], [5.732, 1.456, 23.352], [9.571, 10.207, 22.858], [3.067, 10.202, 24.449], [2.692, 9.121, 20.262], [6.884, 4.86, 19.676], [7.446, 10.42, 19.15], [7.165, 1.813, 18.267], [3.067, 6.702, 24.452], [5.733, 8.457, 23.351], [4.269, 10.217, 20.656], [7.095, 6.644, 18.892], [8.403, 8.468, 20.668], [6.758, 8.504, 19.529], [2.043, 5.611, 11.709], [2.329, 1.099, 12.462], [9.746, 8.109, 15.073], [3.053, 6.291, 20.735], [0.527, 6.549, 17.963], [9.128, 8.251, 13.6], [5.384, 4.889, 21.11], [8.6, 7.586, 15.922], [4.433, 8.216, 17.849], [0.924, 5.418, 17.017], [9.656, 1.794, 13.097], [7.249, 3.798, 11.883], [5.453, 7.875, 16.787], [10.2, 3.206, 12.817], [0.752, 4.753, 14.451], [7.003, 5.826, 15.936], [5.003, 9.476, 18.707], [3.573, 3.018, 17.02], [9.782, 5.966, 18.698], [3.871, 2.028, 14.655], [8.146, 1.796, 12.98], [4.42, 7.089, 18.908], [0.138, 1.456, 21.268], [1.576, 6.868, 19.034]]}, "structure_after_r2SCAN": {"cell_angstrom": [10.5, 10.5, 30.0], "elements": "O Si O O Si Si O O O O O Si O Si O Si O O Si O O O O Si Si O Si O Si O Si O O O Si Si O O Si O O O Si O Si O Si Si Si O O O Si Si O O O Si O O O O O O O Si O O O O O O O O O Hf Hf O O O O O O O O Hf O O O O O O O Hf O O O O O O Hf Hf O O O O Hf O Hf Hf O O O Hf Hf O O O O Hf O O O Hf O Hf O O O Hf Hf Hf O Hf O Hf O Hf Hf Hf Hf O O Hf O O P Ac P O O O P O P Ac O O Ac Ac O O O O O O O O", "tags": "100000110010011000101101101111001010101110010001001100001110001000001010212211122222122112221212211112211111122111121221112122222222221111221111111111111111111111111111", "positions_angstrom": [[8.373, 9.432, 9.56], [5.124, 1.172, 6.145], [5.323, 3.706, 8.483], [8.865, 1.651, 5.848], [7.66, 2.62, 6.367], [10.136, 1.412, 6.818], [5.346, 3.638, 15.469], [4.035, 0.38, 10.176], [8.237, 4.099, 6.115], [4.528, 6.225, 8.489], [0.295, 6.603, 14.78], [8.641, 9.618, 7.975], [7.549, 8.554, 5.124], [5.357, 0.617, 11.034], [4.9, 4.839, 11.725], [0.167, 6.698, 8.509], [8.772, 8.165, 7.273], [3.753, 8.69, 8.95], [2.946, 10.03, 9.33], [9.89, 0.076, 7.697], [9.848, 5.737, 12.168], [2.954, 3.326, 12.504], [0.75, 8.021, 7.713], [8.601, 6.775, 12.62], [1.111, 0.668, 11.208], [2.434, 0.303, 8.009], [7.242, 8.719, 10.486], [7.934, 7.605, 11.406], [3.374, 4.536, 11.421], [3.222, 4.241, 9.814], [5.025, 7.752, 8.534], [9.002, 6.321, 5.305], [6.158, 1.8, 10.215], [10.246, 2.674, 7.847], [4.602, 2.277, 15.9], [6.013, 2.256, 8.68], [10.174, 0.403, 11.963], [3.163, 4.462, 7.086], [10.176, 2.893, 9.548], [0.286, 4.315, 10.082], [4.895, 1.396, 12.374], [3.552, 1.296, 5.765], [1.809, 5.321, 6.784], [6.331, 9.851, 11.245], [9.44, 5.14, 6.333], [1.423, 5.681, 8.337], [2.34, 0.419, 6.399], [0.5, 5.6, 10.994], [8.935, 7.883, 5.665], [7.305, 10.165, 7.251], [1.682, 9.894, 10.354], [5.695, 1.213, 16.542], [4.047, 4.688, 8.478], [1.264, 8.144, 6.164], [5.156, 1.198, 7.783], [0.493, 4.634, 6.063], [6.22, 7.883, 9.575], [3.435, 1.836, 12.993], [8.722, 2.89, 10.193], [9.471, 5.82, 7.811], [0.996, 1.225, 5.994], [10.416, 8.448, 5.26], [7.578, 5.753, 13.314], [2.024, 6.709, 5.917], [6.22, 2.295, 5.655], [6.49, 9.203, 6.202], [7.465, 2.416, 7.971], [5.609, 8.139, 7.058], [0.112, 6.928, 10.097], [2.268, 9.375, 5.877], [0.796, 1.833, 10.143], [5.518, 10.246, 5.468], [4.08, 4.2, 24.686], [5.206, 0.585, 21.153], [6.564, 9.449, 22.918], [8.039, 2.449, 24.305], [9.385, 6.035, 20.648], [5.293, 7.926, 20.978], [10.318, 9.002, 15.491], [1.314, 2.446, 22.919], [4.082, 7.698, 24.682], [6.561, 2.45, 22.922], [9.286, 2.458, 22.718], [4.082, 0.699, 24.683], [0.042, 7.296, 17.323], [5.449, 4.2, 23.213], [4.039, 9.451, 22.726], [2.747, 3.309, 19.667], [0.155, 2.584, 18.896], [1.314, 5.946, 22.922], [1.64, 0.694, 24.733], [9.334, 0.701, 24.671], [3.093, 0.748, 19.66], [0.201, 4.196, 23.204], [0.672, 2.247, 16.349], [6.894, 7.7, 24.734], [1.639, 4.194, 24.734], [5.646, 2.337, 19.143], [2.833, 8.04, 17.144], [1.403, -0.015, 17.544], [1.246, 8.617, 18.451], [0.204, 7.695, 23.202], [4.036, 5.951, 22.727], [0.181, 4.358, 21.115], [7.614, 3.262, 17.916], [10.016, 9.4, 19.004], [2.032, 1.908, 18.248], [0.163, 7.392, 21.117], [-0.133, 0.387, 16.202], [0.204, 0.695, 23.201], [6.895, 0.698, 24.732], [8.165, 1.289, 19.939], [8.794, 1.17, 17.075], [8.863, -0.671, 20.424], [4.231, 2.286, 20.546], [1.64, 7.697, 24.733], [9.036, 4.107, 15.536], [6.563, 5.949, 22.923], [1.317, 9.447, 22.916], [9.538, 3.266, 17.227], [9.867, 0.917, 14.347], [8.169, 4.151, 20.672], [9.333, 4.202, 24.678], [9.625, 2.522, 20.619], [9.334, 7.698, 24.674], [8.04, 5.947, 24.306], [4.034, 2.454, 22.728], [9.287, 5.95, 22.717], [6.892, 4.199, 24.736], [2.785, 2.445, 24.312], [8.04, 9.448, 24.303], [5.451, 0.698, 23.211], [9.29, 9.45, 22.717], [2.786, 9.445, 24.309], [2.379, 8.504, 20.07], [6.643, 4.139, 19.505], [7.206, 9.69, 18.961], [6.972, 1.125, 18.087], [2.786, 5.945, 24.312], [5.452, 7.7, 23.211], [3.975, 9.538, 20.533], [6.84, 5.92, 18.691], [8.099, 7.713, 20.474], [6.445, 7.794, 19.336], [1.984, 5.507, 11.714], [2.212, 0.93, 12.406], [9.735, 7.67, 15.002], [2.834, 5.643, 20.589], [0.326, 5.905, 17.841], [9.208, 7.983, 13.529], [5.163, 4.167, 20.979], [8.497, 7.251, 15.766], [4.205, 7.714, 17.689], [0.786, 4.791, 16.916], [9.461, 1.413, 12.964], [7.22, 3.642, 11.9], [5.333, 7.472, 16.704], [10.03, 2.831, 12.785], [0.701, 4.289, 14.385], [6.856, 5.476, 15.832], [4.706, 8.957, 18.598], [3.435, 2.468, 17.023], [9.57, 5.289, 18.535], [3.662, 1.751, 14.582], [7.967, 1.427, 12.757], [4.226, 6.566, 18.721], [-0.133, 0.705, 21.128], [1.351, 6.259, 18.908]]}, "run_times": ["melt and quench of 2 cells with the learned potential PET-MAD, 64 runs (168 atoms): 2,144 to 7,727 s each on 4 vCPUs (AMD EPYC, Intel Xeon).", "r²SCAN relaxation, 127 runs (168 atoms): 392 to 2,006 s each on 16 vCPUs (AMD EPYC, Intel Xeon).", "HSE06 single point, 4 runs (168 atoms): 931 to 1,715 s each on 16 vCPUs (AMD EPYC, Intel Xeon)."]}